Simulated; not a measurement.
{"formula": "LaMg3Bi3", "space_group": "R-3", "property": "point defect", "of": {"defect": "Al on Mg's site"}, "method": {"name": "r²SCAN+rVV10 supercell at one k-point, searched from several starting structures in PBEsol, corrected for its size, and set against HSE06's band edges", "program": "VASP 6.6.1, with our DFT code for the band edges and the permittivity, and pydefect 0.10.1 for the correction"}, "notes": ["Charges from +1 to −1 were calculated, in a supercell of 56 atoms whose images lie 12.2 Å apart. There, at one mean-value k-point, away from Γ, VASP relaxed eleven defect structures with PBEsol, and then, with r²SCAN+rVV10, the best at each charge that the defect held. A relaxation stops, often at its first step in the second functional, once it is predicted to gain under 4 meV more in the first or 8 meV in the second, and that gain is counted. One that runs out of steps may have up to 50 meV left. The size correction (after Kumagai and Oba) uses a static permittivity of 18 to 24 by axis.", "The remaining notes are on the crystal's structure and ground state.", "Without spin–orbit coupling, the gap in r²SCAN+rVV10 of a compound of Pb, Bi or Po can be far wider than the real one, as it is in PbTe and Bi₂Te₃.", "With spin–orbit coupling a gap in r²SCAN+rVV10 is usually too narrow, so it needn't be nearer the real one than the gap without."], "caution": "Some of these results are doubtful; see the notes after them.", "values": {"host_band_gap_eV": 1.04, "stable_charges": [1, 0], "further_charges_may_be_stable": true, "transition_levels": [{"charges": "+1/0", "above_valence_band_eV": 0.96, "below_conduction_band_eV": 0.08, "kind": "probably a shallow donor"}], "formation_energy_with_fermi_level_at_valence_band_top_eV": {"+1": 0.15, "0": 1.12}, "formation_energy_with_fermi_level_in_mid_gap_eV": 0.68, "growth_for_these_energies": {"favours_the_defect": "most", "chemical_potentials_from_elements_at_0_K_eV": {"Al": 0.0, "Mg": -0.51}, "in_equilibrium_with": ["elemental Al", "solid Mg₃Bi₂ from the Materials Project", "solid La₃Mg₂Bi₆ (structure by analogy)"]}, "unpaired_electrons": {"+1": 0, "0": 1}}, "structure": {"cell": {"a": 8.25, "c": 22.95}, "sites": [["La", "6c", 0, 0, 0.1663], ["Mg", "18f", 0.0022, 0.3343, 0.6235], ["Bi", "18f", 0.0014, 0.3319, 0.42]], "relaxed_in": "r²SCAN+rVV10", "starting_structure": "a guess, made by putting other elements into another crystal's structure, and relaxing or resizing it with learned potentials"}, "ground_state": {"method": "r²SCAN+rVV10", "program": "our DFT code", "energy_above_hull_meV_per_atom": 0, "magnetic_order": "none"}, "notes_on_the_results": {"notes": ["Aligned by the mean electrostatic potential, HSE06's valence-band top lies 0.05 eV below r²SCAN+rVV10's, and its conduction-band bottom 0.05 eV above r²SCAN+rVV10's, whose gap is 0.95 eV with the supercell's settings. These values leave out spin–orbit coupling, which narrows the ground state's gap by 0.48 eV. Unless it is said below, a deep level stays put while those edges move, so its depth changes by that edge's shift.", "At a charge of 0 the electron has a wide orbital made of the band's own states, so that electron's energy is counted from the conduction-band bottom, and moves with it from r²SCAN to HSE06.", "At a charge of +1, it has 4 Bi at 2.82 to 2.86 Å and 3 Mg at 3.35 to 3.44 Å, where Mg had 4 Bi at 2.91 to 2.98 Å and 3 Mg at 3.38 to 3.41 Å. At a charge of 0, with one unpaired electron and 65% of the atoms' spin on one Al and four La, it has 4 Bi at 2.85 to 2.92 Å and 3 Mg at 3.29 to 3.38 Å, where Mg had 4 Bi at 2.91 to 2.98 Å and 3 Mg at 3.38 to 3.41 Å.", "Much of the conduction-band bottom lies on La, whose 4f levels r²SCAN+rVV10 misplaces, so the defect's levels are less sure than usual. At a charge of −1 the extra electrons spread widely from each of the search's usual starting structures that settled in PBEsol, whose conduction band lies too low. So four distorted starting structures were relaxed again at a k-point where that band lies 0.06 eV higher. None gave a settled structure with those electrons localised in the gap. A DX centre isn't ruled out.", "With the Fermi level at the valence-band top, the formation energy is 2.27 eV at a charge of −1. By these runs that charge is never stable, and in a larger cell the defect may not keep it.", "The level (+1/0) is probably shallow, since nearly all of its depth is the correction for the cell's size. Only the nearest neighbours are listed, so longer bonds may be left out."], "on_the_method": {"known_error": "Twenty donors' levels were 0.15 eV from measured ones on average, but the seven deeper than 0.1 eV were 0.4 off and the worst 1.4; formation energies were 0.5 eV off for Schottky and Frenkel pairs, nearly all in halides, and a like calculation of neutral oxygen vacancies was 0.8 eV off."}}, "run_times": {"this_property": ["Our DFT code, r²SCAN single point, 2 runs (14 atoms): 7 s (25 k-points) and 18 s (98 k-points) on 4 vCPUs (AMD EPYC).", "Our DFT code, r²SCAN single point with band energies, 2 runs (14 atoms, 25 k-points): 8 s (bands at 32 k-points) and 15 s (bands at 44 k-points) on 16 vCPUs (AMD EPYC).", "Our DFT code, r²SCAN single point with band energies (14 atoms, 25 k-points, bands at 15 k-points): 11 s on 4 vCPUs (AMD EPYC).", "Our DFT code, HSE06 single point with band energies (14 atoms, 50 k-points, bands at 1 k-point): 2.5 min on 16 vCPUs (AMD EPYC).", "Our DFT code, r²SCAN single point with band energies (14 atoms, 50 k-points, bands at 4 k-points): 26 s on 4 vCPUs (Intel Xeon).", "Our DFT code, r²SCAN DFPT Γ-point phonons, permittivity and Born charges with their ground state (14 atoms, 4×4×4 k-mesh, 6×6×6 k-mesh for the density and further k-points of its own for the field's response): 3.4 min on 16 vCPUs (AMD EPYC).", "pydefect, finite-size charge corrections, 10 runs: 2 to 3 s each on 4 vCPUs (Intel Xeon), summing to 22 s.", "Its runs, timed or not, include those on the perfect crystal, and any on an element, but not those behind its hull of competing phases."]}}